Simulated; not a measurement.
{"formula": "BaAu2SnSi", "space_group": "P4/nmm", "property": "plasma frequency and Fermi velocity", "method": {"name": "r²SCAN", "program": "The DFT code and BoltzTraP2 26.3.1", "known_error": "In our tests on 28 metals, its plasma frequencies missed the measured ones by 13% in the median and were mostly too high, most of all in the magnets Fe and FeSn, at 1.7 and 2.6 times the measured."}, "notes": ["BoltzTraP2 interpolated the bands from 594 irreducible k-points. The sums over the Fermi surface are at 300 K, without spin–orbit coupling. The plasma frequency is Drude's, unscreened. All electrons are taken to have one mean free path λ, which isn't calculated. Correlations that make electrons heavier are left out."], "structure": {"origin_choice": 2, "cell": {"a": 4.624, "c": 11.034}, "sites": [["Ba", "2c", 0.25, 0.25, 0.2342], ["Au", "2a", 0.75, 0.25, 0], ["Au", "2c", 0.25, 0.25, 0.661], ["Sn", "2b", 0.75, 0.25, 0.5], ["Si", "2c", 0.25, 0.25, 0.8864]], "relaxed_in": "r²SCAN", "starting_structure": "a calculated one from the Open Quantum Materials Database"}, "values": {"plasma_frequency_eV": 5.21, "rms_fermi_velocity_1e5_m_per_s": 7.93, "resistivity_times_mean_free_path_1e-16_ohm_m2": 14.8, "lowest_plasma_frequency_eV": 4.44, "highest_plasma_frequency_eV": 5.56, "resistivity_times_mean_free_path_along_best_axis_1e-16_ohm_m2": 12.7, "resistivity_times_mean_free_path_along_worst_axis_1e-16_ohm_m2": 21.9}, "ground_state": {"method": "r²SCAN", "program": "dft", "energy_above_hull_meV_per_atom": 21, "magnetic_order": "none"}, "notes_on_the_results": {"notes": ["The plasma frequency is 5.56 eV in the ab plane and 4.44 along c, with a root mean square of 5.21. On their own k-mesh, these sums have 0.39 states per eV and atom at the Fermi level.", "The resistivity times λ is 12.7 × 10⁻¹⁶ Ω m² in the ab plane and 21.9 along c, with a harmonic mean of 14.8."]}, "run_times": {"this_property": ["r²SCAN single point with band energies (10 atoms, 196 k-points, bands at 40 k-points): 21 s on 4 vCPUs (AMD EPYC).", "r²SCAN single point with band energies, 6 runs (10 atoms, 196 k-points): from 9 s (bands at 228 k-points) to 21 s (bands at 594 k-points) on 16 vCPUs (AMD EPYC), summing to 90 s.", "BoltzTraP2, band interpolation and Boltzmann transport, 4 runs (10 atoms): from 6 s (6 bands, 228 irreducible k-points) to 9 s (5 bands, 594 irreducible k-points) on 4 vCPUs (AMD EPYC), summing to 30 s.", "Together these used 27 vCPU-minutes."]}}